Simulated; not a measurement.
{"formula": "Ga4SnSe7", "space_group": "Pc", "property": "electric field gradients and quadrupole couplings", "method": {"name": "r²SCAN+rVV10", "program": "dft", "known_error": "In our tests on 74 crystals, 83 quadrupole couplings of various elements lay typically 10% from the measured ones, and within 25% four times in five, though small ones can be far off."}, "notes": ["The gradients are for atoms at rest. Vzz is the tensor's principal value of largest size. A coupling is the size of eQVzz/h, for the isotope's tabulated quadrupole moment Q (Stone, IAEA, INDC(NDS)-0833, 2021). A site's number counts its element's sites in the structure's order.", "Spin–orbit coupling is left out, which can move the gradients at and beside Sn. In our tests it moved some heavy elements' by next to nothing, and Bi's in Bi₂Se₃ by over half.", "The remaining notes are on the crystal's structure and ground state.", "The gap in r²SCAN+rVV10 is typically 20 to 30% too narrow, by our tests."], "caution": "Some of these results are doubtful; see the notes after them.", "values": {"sites": {"Ga1": {"Vzz_1e21_V_per_m2": -2.59, "asymmetry": 0.81, "Vzz_axis": "at 24° to its shortest bond (to Se)", "isotope": "69Ga", "quadrupole_coupling_size_MHz": 10.7, "highest_NQR_line_MHz": 5.92}, "Ga2": {"Vzz_1e21_V_per_m2": -5.44, "asymmetry": 0.58, "Vzz_axis": "at 23° to its shortest bond (to Se)", "isotope": "69Ga", "quadrupole_coupling_size_MHz": 22.5, "highest_NQR_line_MHz": 11.9}, "Ga3": {"Vzz_1e21_V_per_m2": -4.38, "asymmetry": 0.85, "Vzz_axis": "towards a neighbouring Se", "isotope": "69Ga", "quadrupole_coupling_size_MHz": 18.1, "highest_NQR_line_MHz": 10.1}, "Ga4": {"Vzz_1e21_V_per_m2": 1.99, "asymmetry": 0.98, "isotope": "69Ga", "quadrupole_coupling_size_MHz": 8.24, "highest_NQR_line_MHz": 4.73}, "Sn": {"Vzz_1e21_V_per_m2": -13.3, "asymmetry": 0.46}, "Se1": {"Vzz_1e21_V_per_m2": -11.2, "asymmetry": 0.78}, "Se2": {"Vzz_1e21_V_per_m2": -15.4, "asymmetry": 0.13}, "Se3": {"Vzz_1e21_V_per_m2": -27.9, "asymmetry": 0.49}, "Se4": {"Vzz_1e21_V_per_m2": -17.5, "asymmetry": 0.12}, "Se5": {"Vzz_1e21_V_per_m2": -10.3, "asymmetry": 0.59}, "Se6": {"Vzz_1e21_V_per_m2": 15.8, "asymmetry": 0.97}, "Se7": {"Vzz_1e21_V_per_m2": -24.8, "asymmetry": 0.41}}}, "structure": {"cell": {"a": 7.592, "b": 6.676, "c": 13.044, "beta": 106.78}, "sites": [["Ga", "2a", 0, 0.0614, 0], ["Ga", "2a", 0.2489, 0.4238, 0.5076], ["Ga", "2a", 0.3726, 0.2476, 0.2429], ["Ga", "2a", 0.5031, 0.073, 0.0028], ["Sn", "2a", 0.847, 0.3685, 0.1936], ["Se", "2a", 0.0909, 0.0583, 0.194], ["Se", "2a", 0.2115, 0.2444, 0.9232], ["Se", "2a", 0.3727, 0.413, 0.695], ["Se", "2a", 0.487, 0.2683, 0.4393], ["Se", "2a", 0.6096, 0.0537, 0.1965], ["Se", "2a", 0.7293, 0.2676, 0.9535], ["Se", "2a", 0.9539, 0.2745, 0.4344]], "relaxed_in": "r²SCAN+rVV10", "starting_structure": "a measured one from the Crystallography Open Database"}, "ground_state": {"method": "r²SCAN+rVV10", "program": "dft", "energy_above_hull_meV_per_atom": 0, "magnetic_order": "none"}, "notes_on_the_results": {"notes": ["By Löwdin's projections, Ga1's p orbital along the axis of Vzz holds 0.60 electrons, and the two across it 0.57 each on average; Ga2's p orbital along the axis of Vzz holds 0.62 electrons, and the two across it 0.57 each on average; Ga3's p orbital along the axis of Vzz holds 0.60 electrons, and the two across it 0.57 each on average. These counts move charge from anions to cations, so they compare only between sites with like neighbours, and to about 0.03 electron. In our tests an imbalance of under 0.2 electron followed the gradient poorly.", "Where the asymmetry is near 1, Vzz's sign and axis say little."]}, "run_times": {"this_property": ["r²SCAN+rVV10 single point with electric field gradients (24 atoms, 72 k-points): 48 s on 16 vCPUs (AMD EPYC).", "r²SCAN+rVV10 single point (24 atoms, 72 k-points): 75 s on 16 vCPUs (AMD EPYC).", "Together these used 33 vCPU-minutes."]}}